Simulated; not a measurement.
{"formula": "La8O8Te3Se", "space_group": "P4/mmm", "property": "electronic permittivity and Born charges", "method": {"name": "HSE06 perturbation theory, with the ions held, on the structure from r²SCAN", "program": "dft", "known_error": "In our tests of HSE06 on 19 crystals without moments, the electronic permittivity was typically 2% from the measured one, and at worst 35% too low."}, "notes": ["The indices and the reflectance, at normal incidence, hold well below the gap and above the vibrations, and the polarisability is by Clausius and Mossotti's relation. A single permittivity is a mean over directions, and the single index and the reflectance follow from the mean electronic permittivity. The principal indices are listed lowest first, and the birefringence is their spread.", "Tensors have x along a and y in the plane of a and b, and a Born tensor is that of the atom at its site's listed position, with a row for each direction of the field. An element's sites are numbered in the structure's order.", "The structure's stability wasn't tested in HSE06.", "The values leave out spin–orbit coupling.", "The remaining notes are on the crystal's structure and ground state.", "The gap in r²SCAN is typically 20 to 30% too narrow, by our tests.", "With spin–orbit coupling a gap in r²SCAN is usually too narrow, so it needn't be nearer the real one than the gap without."], "caution": "Some of these results are doubtful; see the notes after them.", "structure": {"cell": {"a": 4.105, "c": 26.143}, "sites": [["La", "2g", 0, 0, 0.1727], ["La", "2g", 0, 0, 0.3331], ["La", "2h", 0.5, 0.5, 0.0802], ["La", "2h", 0.5, 0.5, 0.4254], ["O", "4i", 0, 0.5, 0.1264], ["O", "4i", 0, 0.5, 0.3793], ["Te", "1a", 0, 0, 0], ["Te", "2h", 0.5, 0.5, 0.2529], ["Se", "1b", 0, 0, 0.5]], "relaxed_in": "r²SCAN", "starting_structure": "a calculated one from the Materials Project"}, "values": {"electronic_permittivity": 5.73, "refractive_index": 2.39, "principal_refractive_indices": [2.273, 2.452, 2.452], "birefringence": 0.179, "reflectance_below_the_gap": 0.169, "electronic_polarisability_Å3_per_formula_unit": 64.3, "electronic_permittivity_tensor": [[6.01, 0, 0], [0, 6.01, 0], [0, 0, 5.17]], "born_charges_e": [{"site": "La1", "mean": 4.29, "tensor": [[4.43, 0, 0], [0, 4.43, 0], [0, 0, 3.99]]}, {"site": "La2", "mean": 4.29, "tensor": [[4.43, 0, 0], [0, 4.43, 0], [0, 0, 4.01]]}, {"site": "La3", "mean": 4.29, "tensor": [[4.43, 0, 0], [0, 4.43, 0], [0, 0, 3.99]]}, {"site": "La4", "mean": 4.36, "tensor": [[4.48, 0, 0], [0, 4.48, 0], [0, 0, 4.11]]}, {"site": "O1", "mean": -3.04, "tensor": [[-3.07, 0, 0], [0, -3.07, 0], [0, 0, -2.99]]}, {"site": "O2", "mean": -3.04, "tensor": [[-3.07, 0, 0], [0, -3.06, 0], [0, 0, -3.0]]}, {"site": "Te1", "mean": -2.49, "tensor": [[-2.73, 0, 0], [0, -2.73, 0], [0, 0, -2.0]]}, {"site": "Te2", "mean": -2.48, "tensor": [[-2.73, 0, 0], [0, -2.73, 0], [0, 0, -2.0]]}, {"site": "Se", "mean": -2.64, "tensor": [[-2.84, 0, 0], [0, -2.84, 0], [0, 0, -2.26]]}]}, "ground_state": {"method": "r²SCAN", "program": "dft", "energy_above_hull_meV_per_atom": 4, "magnetic_order": "none"}, "notes_on_the_results": {"notes": ["Those differ slightly, which adds to the error of any difference between the runs, and can by itself fail a check.", "The field's k-mesh was a little too coarse. So HSE06's response is corrected by two thirds of the change that r²SCAN shows from that mesh to a converged one, since HSE06's electronic permittivity changed by about that share in our tests. Uncorrected, the mean electronic permittivity is 5.67."]}, "run_times": {"this_property": ["HSE06 single point (20 atoms, 25 k-points): 19 s on 16 vCPUs (AMD EPYC).", "HSE06 DFPT permittivity and Born charges with their ground state (20 atoms, 25 k-points): 13 min on 32 vCPUs (Intel Xeon).", "r²SCAN DFPT permittivity and Born charges with their ground state (20 atoms, 25 k-points): 79 s on 16 vCPUs (Intel Xeon).", "r²SCAN DFPT permittivity and Born charges with their ground state (20 atoms, 49 k-points, further k-points of its own for the field's response): 59 s on 16 vCPUs (AMD EPYC).", "Together these used 7.7 vCPU-hours."]}}